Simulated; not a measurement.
{"formula": "Nb2SbO7F", "space_group": "Cmmm", "property": "dielectric response", "method": {"name": "r²SCAN perturbation theory, at 0 K", "program": "dft", "known_error": "In our tests against measurements, in r²SCAN, electronic permittivities over 5, in transition metals' compounds, were typically 16% too high (12 crystals)."}, "notes": ["The indices and the reflectance, at normal incidence, hold well below the gap and above the vibrations, and the polarisability is by Clausius and Mossotti's relation. A single permittivity is a mean over directions, and the single index and the reflectance follow from the mean electronic permittivity. The principal indices are listed lowest first, and the birefringence is their spread.", "Tensors have x along a and y in the plane of a and b, and a Born tensor is that of the atom at its site's listed position, with a row for each direction of the field. An element's sites are numbered in the structure's order.", "The listed frequencies are harmonic, at Γ and transverse, with each degenerate set given once, and a negative one is imaginary. Stability away from Γ wasn't calculated.", "The values leave out spin–orbit coupling.", "The remaining notes are on the crystal's structure and ground state.", "The gap in r²SCAN is typically 20 to 30% too narrow, by our tests."], "values": {"static_permittivity": null, "electronic_permittivity": 5.2, "ionic_permittivity": null, "refractive_index": 2.28, "principal_refractive_indices": [2.086, 2.189, 2.54], "birefringence": 0.454, "reflectance_below_the_gap": 0.152, "electronic_polarisability_Å3_per_formula_unit": 18.4, "static_permittivity_tensor": null, "electronic_permittivity_tensor": [[4.79, 0, 0], [0, 4.35, 0], [0, 0, 6.45]], "born_charges_e": [{"site": "Nb", "mean": 7.57, "tensor": [[6.92, 0, 0], [0, 4.93, 0], [0, 0, 10.85]]}, {"site": "Sb", "mean": 5.47, "tensor": [[4.21, 0, 0], [0, 6.52, 0], [0, 0, 5.67]]}, {"site": "O1", "mean": -2.05, "tensor": [[-1.08, 0, 0], [0, -1.45, 0], [0, 0, -3.63]]}, {"site": "O2", "mean": -3.62, "tensor": [[-1.25, 0, 0], [0, -0.95, 0], [0, 0, -8.66]]}, {"site": "O3", "mean": -2.4, "tensor": [[-3.41, -0.28, 0], [-0.16, -2.41, 0], [0, 0, -1.37]]}, {"site": "F", "mean": -1.71, "tensor": [[-0.82, 0, 0], [0, -3.39, 0], [0, 0, -0.93]]}], "infrared_active_frequencies_cm-1": [-176, 119, 144, 181, 212, 220, 223, 241, 262, 347, 415, 449, 502, 557, 589, 765, 860], "permittivity_that_each_adds": null, "other_optical_frequencies_cm-1": [-130, 214, 229, 285, 306, 307, 309, 320, 370, 477, 569, 674, 827], "highest_polar_longitudinal_frequency_cm-1": 986}, "structure": {"cell": {"a": 6.45, "b": 10.726, "c": 3.817}, "sites": [["Nb", "4i", 0, 0.304, 0], ["Sb", "2a", 0, 0, 0], ["O", "2d", 0, 0, 0.5], ["O", "4j", 0, 0.3207, 0.5], ["O", "8p", 0.1871, 0.1481, 0], ["F", "2b", 0.5, 0, 0]], "relaxed_in": "r²SCAN", "starting_structure": "a calculated one, made by putting other elements into a structure from the Materials Project or the Crystallography Open Database and relaxing it with the learned potential PET-OMat"}, "ground_state": {"method": "r²SCAN", "program": "dft", "energy_above_hull_meV_per_atom": 0, "magnetic_order": "none"}, "notes_on_the_results": {"notes": ["The static permittivity is too unsure to count as a result. A vibration at Γ is imaginary, at 176i cm⁻¹, so in r²SCAN the crystal would distort, unless zero-point motion or heat holds it. The ions' response holds only at a minimum. Moving the atoms along the vibration at 176i cm⁻¹ would lower the space group to Cmm2. From the electrons and the real vibrations alone, the static permittivity would be 28.2 along a, 15.6 along b and 35.4 along c, with a mean of 26.4. That leaves out a polar vibration that came out imaginary or at zero, so a real crystal's value may be far higher for a field along that vibration's dipole.", "The lowest optical vibration's kinetic energy is 50% Nb and 37% O, and the highest one's 93% O.", "By site, the lowest vibration's kinetic energy is 50% Nb, 22% O2 and 14% O3.", "The structure's symmetry forbids piezoelectricity."]}, "run_times": {"this_property": ["r²SCAN DFPT Γ-point phonons, permittivity and Born charges with their ground state (11 atoms, 120 k-points, further k-points of its own for the field's response): 22 s on 16 vCPUs (AMD EPYC)."]}}